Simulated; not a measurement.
{"formula": "BaPdS2", "space_group": "Cmcm", "property": "Seebeck coefficient against doping and temperature", "of": {"carriers": "electrons"}, "method": {"name": "Boltzmann equation at a constant relaxation time, on r²SCAN's bands with spin–orbit coupling and without rVV10", "program": "The DFT code and BoltzTraP2 26.3.1", "known_error": "In our tests on 18 doped crystals with gaps under 1 eV in r²SCAN, it missed 76 measured coefficients by 24 μV/K in the median, and nine in ten by under 100."}, "notes": ["BoltzTraP2 interpolated the bands from 389 k-points that symmetry leaves distinct, and misses further points near the edges by about 1 meV.", "The undoped values hang on the gap, and the coefficient above all on the assumption that electrons and holes have the same relaxation time. At 300 K they hold only for a perfect crystal, since a real one's defects can outnumber so few carriers.", "Each mass is that of one parabolic band with as many electrons and the same conductivity or Seebeck coefficient. Those are of the electrons alone, and count the undoped crystal's own among them.", "The values without an axis are for grains of all orientations side by side.", "While one sign of carrier conducts, the coefficient depends on how the relaxation time changes with energy, and not on its length. The second set of values has scattering in proportion to the density of states, which in doped crystals missed measurements by more, nearly always falling short, and sometimes had the wrong sign.", "Doping only moves the Fermi level in the static crystal's bands, which is crude at 10²¹ per cm³. Phonon drag and polarons are left out, and whether the crystal can be so doped or so heated isn't calculated."], "caution": "Some of these results are doubtful; see the notes after them.", "structure": {"cell": {"a": 6.782, "b": 10.663, "c": 5.6}, "sites": [["Ba", "4c", 0, 0.3496, 0.25], ["Pd", "4a", 0, 0, 0], ["S", "8g", 0.2374, 0.0965, 0.25]], "relaxed_in": "r²SCAN+rVV10", "starting_structure": "a calculated one from the Materials Project"}, "values": {"net_doping_per_cm3": [1e+18, 1e+19, 1e+20, 1e+21], "seebeck_coefficient_microvolt_per_K": {"300 K": [-423, -238, -97, -73], "600 K": [-145, -266, -216, -114], "900 K": [-118, -148, -249, -139]}, "seebeck_coefficient_with_scattering_by_density_of_states_microvolt_per_K": {"300 K": [-370, -183, -39, -31], "600 K": [-270, -240, -96, -39], "900 K": [-177, -179, -145, -61]}, "seebeck_coefficient_by_axis_microvolt_per_K": {"a": {"300 K": [-424, -236, -101, -81], "600 K": [-337, -348, -239, -122], "900 K": [-329, -332, -299, -147]}, "b": {"300 K": [-431, -240, -92, -47], "600 K": [-380, -329, -179, -79], "900 K": [-313, -306, -237, -102]}, "c": {"300 K": [-418, -237, -97, -75], "600 K": [-21, -208, -218, -118], "900 K": [-11, -49, -226, -143]}}, "conductivity_over_relaxation_time_1e18_per_ohm_m_s": {"300 K": [0.048, 0.47, 4.1, 34], "600 K": [0.38, 0.58, 3.8, 32], "900 K": [1.9, 2.0, 4.0, 30]}, "conductivity_over_relaxation_time_by_axis_1e18_per_ohm_m_s": {"a": {"300 K": [0.037, 0.36, 3.2, 35], "600 K": [0.25, 0.44, 3.2, 33], "900 K": [1.3, 1.4, 3.5, 30]}, "b": {"300 K": [0.032, 0.31, 2.9, 13], "600 K": [0.18, 0.33, 2.3, 12], "900 K": [0.68, 0.76, 1.9, 11]}, "c": {"300 K": [0.075, 0.72, 6.4, 54], "600 K": [0.72, 0.97, 6.0, 51], "900 K": [3.7, 3.8, 6.5, 49]}}, "undoped_seebeck_coefficient_microvolt_per_K": {"300 K": -180, "600 K": -118, "900 K": -115}, "undoped_seebeck_coefficient_with_scattering_by_density_of_states_microvolt_per_K": {"300 K": -532, "600 K": -270, "900 K": -177}, "undoped_seebeck_coefficient_by_axis_microvolt_per_K": {"a": {"300 K": -404, "600 K": -329, "900 K": -329}, "b": {"300 K": -626, "600 K": -386, "900 K": -314}, "c": {"300 K": 4, "600 K": 11, "900 K": -6}}, "undoped_conductivity_over_relaxation_time_1e18_per_ohm_m_s": {"300 K": 0.0064, "600 K": 0.37, "900 K": 1.9}, "undoped_conductivity_over_relaxation_time_by_axis_1e18_per_ohm_m_s": {"a": {"300 K": 0.0041, "600 K": 0.24, "900 K": 1.3}, "b": {"300 K": 0.003, "600 K": 0.16, "900 K": 0.67}, "c": {"300 K": 0.012, "600 K": 0.72, "900 K": 3.7}}, "undoped_carriers_of_each_sign_per_cm3": {"300 K": 9.4e+16, "600 K": 6.3e+18, "900 K": 3.6e+19}, "fermi_level_above_the_conduction_band_bottom_eV": {"300 K": [-0.06, 0.0, 0.11, 0.29], "600 K": [-0.09, -0.06, 0.07, 0.27], "900 K": [-0.08, -0.07, 0.01, 0.24]}, "conductivity_mass_in_electron_masses": {"300 K": [0.6, 0.61, 0.68, 0.84], "600 K": [0.69, 0.69, 0.74, 0.88], "900 K": [0.8, 0.8, 0.82, 0.94]}, "seebeck_mass_in_electron_masses": {"300 K": [0.61, 0.61, 0.74, 2.5], "600 K": [0.94, 0.95, 1.2, 2.1], "900 K": [1.4, 1.4, 1.5, 1.8]}, "highest_power_factor_over_relaxation_time_1e10_W_per_m_K2_s": {"300 K": 19, "600 K": 42, "900 K": 59}, "doping_at_that_power_factor_per_cm3": {"300 K": 7e+20, "600 K": 8e+20, "900 K": 9e+20}, "seebeck_coefficient_at_that_power_factor_microvolt_per_K": {"300 K": -87, "600 K": -126, "900 K": -150}, "with_a_coefficient_of_at_least_100_microvolt_per_K": {"highest_power_factor_over_relaxation_time_1e10_W_per_m_K2_s": {"300 K": 15}, "doping_at_that_power_factor_per_cm3": {"300 K": 4e+20}, "seebeck_coefficient_at_that_power_factor_microvolt_per_K": {"300 K": -100}}, "gap_of_these_bands_eV": 0.32}, "ground_state": {"method": "r²SCAN+rVV10", "program": "dft", "energy_above_hull_meV_per_atom": 15, "magnetic_order": "none"}, "notes_on_the_results": {"notes": ["The undoped crystal's own electrons and holes change the coefficient by 10 μV/K or more up to 10¹⁹ per cm³ at 600 K and up to 10²⁰ at 900 K, and the second set's often at heavier doping and lower temperature too. Those values hang on the gap, and on giving electrons and holes the same relaxation time. r²SCAN usually makes a gap too narrow. HSE06 gives these bands a gap of 1.19 eV.", "The bands have a gap of 0.32 eV, against a gap of 0.32 eV without spin–orbit coupling.", "Within 0.3 eV of their bottom, the conduction bands have minima at Γ (one valley) and at a point near k = (0.49, 0.01, 0.31) (4 valleys, 0.22 eV higher). Here k is in the reciprocal axes of the conventional cell. Valleys with a barrier of under 15 meV between them count as one.", "The highest power factor is sought among the dopings of 10¹⁷ to 10²¹ per cm³ that give the coefficient the carriers' own sign, and leave the Fermi level within 0.5 eV of the gap. At 300 K its coefficient is under 100 μV/K in size, so the carriers' own conduction of heat would leave a poor thermoelectric.", "The remaining notes are on the crystal's structure and ground state.", "In r²SCAN+rVV10, a gap as narrow as this crystal's is often half the real one, or less."]}, "run_times": {"this_property": ["r²SCAN single point, 2 runs (8 atoms): 9 s (48 k-points) and 11 s (192 k-points) on 4 vCPUs (AMD EPYC).", "r²SCAN single point with band energies, 2 runs (8 atoms, 120 k-points): 11 s (bands at 4 k-points) and 20 s (bands at 108 k-points) on 4 vCPUs (AMD EPYC).", "r²SCAN+SOC single point with band energies, 3 runs (8 atoms, 105 k-points): from 14 s (bands at 45 k-points) to 37 s (bands at 197 k-points) on 16 vCPUs (AMD EPYC), summing to 76 s.", "BoltzTraP2, band interpolation and Boltzmann transport (8 atoms, 6 bands, 389 irreducible k-points): 6 s on 4 vCPUs (Intel Xeon).", "BoltzTraP2, band interpolation and search for valleys (8 atoms, 6 bands, 389 irreducible k-points): 3 s on 4 vCPUs (Intel Xeon).", "Together these used 24 vCPU-minutes."]}}